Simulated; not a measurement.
{"formula": "LaAgTa2O7", "space_group": "I-4m2", "property": "electronic permittivity and Born charges", "method": {"name": "HSE06 perturbation theory, with the ions held, on the structure from r²SCAN", "program": "dft", "known_error": "In our tests of HSE06 on 19 crystals without moments, the electronic permittivity was typically 2% from the measured one, and at worst 35% too low."}, "notes": ["The indices and the reflectance, at normal incidence, hold well below the gap and above the vibrations, and the polarisability is by Clausius and Mossotti's relation. A single permittivity is a mean over directions, and the single index and the reflectance follow from the mean electronic permittivity. The principal indices are listed lowest first, and the birefringence is their spread.", "Tensors have x along a and y in the plane of a and b, and a Born tensor is that of the atom at its site's listed position, with a row for each direction of the field. An element's sites are numbered in the structure's order.", "The structure's stability wasn't tested in HSE06.", "The values leave out spin–orbit coupling.", "The remaining notes are on the crystal's structure and ground state.", "r²SCAN puts Cu's and Ag's filled d levels too high, so such a compound's gap is typically 0.8 to 1.5 eV too narrow, and can close.", "With spin–orbit coupling a gap in r²SCAN is usually too narrow, so it needn't be nearer the real one than the gap without."], "structure": {"cell": {"a": 3.886, "c": 21.496}, "sites": [["Ag", "2a", 0, 0, 0], ["La", "2c", 0, 0.5, 0.25], ["Ta", "4f", 0, 0.5, 0.6446], ["O", "2d", 0, 0.5, 0.75], ["O", "4e", 0, 0, 0.1637], ["O", "4e", 0, 0, 0.3352], ["O", "4f", 0, 0.5, 0.5613]], "relaxed_in": "r²SCAN", "starting_structure": "a calculated one from the Materials Project"}, "values": {"electronic_permittivity": 3.99, "refractive_index": 2.0, "principal_refractive_indices": [1.987, 1.987, 2.014], "birefringence": 0.027, "reflectance_below_the_gap": 0.111, "electronic_polarisability_Å3_per_formula_unit": 19.3, "electronic_permittivity_tensor": [[3.95, 0, 0], [0, 3.95, 0], [0, 0, 4.06]], "born_charges_e": [{"site": "Ag", "mean": 1.35, "tensor": [[1.2, 0, 0], [0, 1.2, 0], [0, 0, 1.66]]}, {"site": "La", "mean": 4.12, "tensor": [[4.4, 0, 0], [0, 4.4, 0], [0, 0, 3.55]]}, {"site": "Ta", "mean": 6.24, "tensor": [[6.57, 0, 0], [0, 6.43, 0], [0, 0, 5.71]]}, {"site": "O1", "mean": -2.82, "tensor": [[-2.62, 0, 0], [0, -2.62, 0], [0, 0, -3.23]]}, {"site": "O2", "mean": -2.81, "tensor": [[-5.04, 0, 0], [0, -1.85, 0], [0, 0, -1.55]]}, {"site": "O3", "mean": -2.77, "tensor": [[-4.92, 0, 0], [0, -1.89, 0], [0, 0, -1.5]]}, {"site": "O4", "mean": -1.98, "tensor": [[-1.45, 0, 0], [0, -0.84, 0], [0, 0, -3.65]]}]}, "ground_state": {"method": "r²SCAN", "program": "dft", "energy_above_hull_meV_per_atom": 57, "magnetic_order": "none"}, "run_times": {"this_property": ["HSE06 single point (11 atoms, 25 k-points): 9 s on 16 vCPUs (Intel Xeon).", "HSE06 DFPT permittivity and Born charges with their ground state (11 atoms, 25 k-points): 3.4 min on 16 vCPUs (Intel Xeon).", "Together these used 56 vCPU-minutes."]}}